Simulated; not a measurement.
{"material": "amorphous MgO on AlGaAs₂", "family": "amorphous insulators on silicon, germanium and other cubic channels", "design": {"channel": "AlGaAs2", "host": "Mg", "guest": null, "share": 0.1, "nitrogen": 0}, "what": "one periodic stack of amorphous MgO and AlGaAs₂(001), with two interfaces", "formula": "Al24Ga24Mg83As40O95", "method": "A stack is periodic, with two abrupt interfaces on AlGaAs₂(001), and has no native oxide, interlayer, hydrogen or fixed charge. Both of the channel's faces end in Al and Ga. The insulator has just enough extra anions to take the electrons of the faces' cut bonds. The channel is an unstrained, ordered cell of eight atoms, and not a random alloy. The insulator was melted and quenched between the faces by the learned potential PET-MAD, with every mass set to 25 u, under restraints that keep the channel whole, its back bonds free of anions, the anions apart and the film unpolarised. Then r²SCAN relaxed it for up to about eight steps at one k-point, with the channel's inner planes held, and lined up the two sides by the potentials at their atoms. The insulator's edges are medians over 6 cells of the glass alone, which PET-MAD quenched and r²SCAN relaxed. They are from PBE0 with 1/ε∞ of exact exchange, in one snapshot of PET-MAD's zero-point and 300 K vibrations. The channel's edges are HSE06's at r²SCAN's lattice, with the valence edge raised as spin–orbit coupling raises r²SCAN's. The code is our DFT code, but for the channel's lattice and spin–orbit shift and the glass's ε∞, which are VASP's.", "check_against_measurements": {"summary": "This method failed its check, against internal photoemission from one group on 12 channels and photoemission from seven groups on silicon. Between channels, a change in the insulator's conduction edge over the channel's valence edge was 0.68 eV off (root mean square), where 0.5 was allowed and predicting no change gives 0.70. A change of insulator was 0.69 eV off for electrons, against 0.64, and 0.87 for holes, against 0.92. Without silica, both were about twice as far off as predicting no change. Against internal photoemission, the conduction edges of insulators other than silica lay 0.5 eV too low on silicon, on average, and 0.5 eV too high on germanium. Barriers for holes were 0.7 eV too high on average, and Al₂O₃'s and HfO₂'s on silicon 0.9 to 2.3 eV too high. Nine of the alloy channels weren't compared, SiGe among them. The channel's gap, which the barrier for electrons subtracts, is unchecked, as are the density, the permittivity and the bonds.", "properties": {}}, "caveats": ["The potential feels no long-range field, and it sets where the ions near the interface end up, and so the interface's dipole. Melting eight pairs again in r²SCAN moved their mean barriers by up to 0.7 eV, and the standard errors leave that out.", "A stack has a gap if r²SCAN gives it over 0.3 eV at its one k-point. The others are averaged in, and the mean is unsound if they are the majority.", "By our own rule, a cell is partly crystallised if its cations' strongest Bragg peak is over half a perfect crystal's. Glassy ones have 0.15 to 0.4 of it, and some lie between.", "The hybrid's gaps of these glasses can miss those of real films by about 2 eV either way. Silica's is 9.9 eV against a measured 8.9 (Afanas'ev and Stesmans, 2000)."], "this_stack": {"electron_barrier_ev": 0.782, "hole_barrier_ev": 3.143, "r2scan_gap_at_one_k_point_ev": 2.109}, "mean_of_all_stacks": {"electron_barrier_ev": 0.803, "hole_barrier_ev": 3.122, "percent_with_a_gap": 100.0}, "partly_crystallised": false, "strongest_bragg_peak_of_the_cations": 0.228, "mean_atom_of_the_channel_faces": {"bonds_to_insulator_anions": 2.062, "bonds_to_insulator_cations": 0.75, "bonds_along_the_face": 0.0, "share_with_under_four_bonds": 0.0}, "largest_force_left_ev_angstrom": 0.105, "quench_ps": 14.1, "structure_from_learned_potential": {"lattice_angstrom": [[11.347, 0.0, 0.0], [0.0, 11.347, 0.0], [0.0, 0.0, 32.51]], "sites_fractional": [["Al", 0.9769, 0.9631, 0.4351], ["Ga", 0.2569, 0.2622, 0.4251], ["Al", 0.0175, 0.5483, 0.4459], ["Ga", 0.2301, 0.7407, 0.43], ["Al", 0.5439, 0.005, 0.4548], ["Ga", 0.7526, 0.2202, 0.438], ["Al", 0.4798, 0.4608, 0.4437], ["Ga", 0.763, 0.7591, 0.4297], ["As", 0.1127, 0.3928, 0.3968], ["As", 0.387, 0.1185, 0.393], ["As", 0.1227, 0.8775, 0.387], ["As", 0.3803, 0.6154, 0.397], ["As", 0.6311, 0.3693, 0.3984], ["As", 0.8818, 0.115, 0.3923], ["As", 0.6197, 0.8823, 0.3929], ["As", 0.8809, 0.6202, 0.3919], ["Al", 0.0012, 0.2534, 0.3505], ["Ga", 0.2559, 0.0068, 0.3478], ["Al", 0.9988, 0.7479, 0.347], ["Ga", 0.2499, 0.5007, 0.3499], ["Al", 0.5031, 0.2498, 0.3503], ["Ga", 0.7476, 0.9974, 0.3482], ["Al", 0.4997, 0.7494, 0.3507], ["Ga", 0.7476, 0.4966, 0.3507], ["As", 0.1246, 0.125, 0.3054], ["As", 0.3754, 0.375, 0.3054], ["As", 0.1246, 0.625, 0.3054], ["As", 0.3754, 0.875, 0.3054], ["As", 0.6246, 0.125, 0.3054], ["As", 0.8754, 0.375, 0.3054], ["As", 0.6246, 0.625, 0.3054], ["As", 0.8754, 0.875, 0.3054], ["Al", 0.0, 0.0, 0.2618], ["Ga", 0.25, 0.25, 0.2618], ["Al", 0.0, 0.5, 0.2618], ["Ga", 0.25, 0.75, 0.2618], ["Al", 0.5, 0.0, 0.2618], ["Ga", 0.75, 0.25, 0.2618], ["Al", 0.5, 0.5, 0.2618], ["Ga", 0.75, 0.75, 0.2618], ["As", 0.1246, 0.375, 0.2181], ["As", 0.3754, 0.125, 0.2181], ["As", 0.1246, 0.875, 0.2181], ["As", 0.3754, 0.625, 0.2181], ["As", 0.6246, 0.375, 0.2181], ["As", 0.8754, 0.125, 0.2181], ["As", 0.6246, 0.875, 0.2181], ["As", 0.8754, 0.625, 0.2181], ["Al", 0.0, 0.25, 0.1745], ["Ga", 0.25, 0.0, 0.1745], ["Al", 0.0, 0.75, 0.1745], ["Ga", 0.25, 0.5, 0.1745], ["Al", 0.5, 0.25, 0.1745], ["Ga", 0.75, 0.0, 0.1745], ["Al", 0.5, 0.75, 0.1745], ["Ga", 0.75, 0.5, 0.1745], ["As", 0.1246, 0.125, 0.1309], ["As", 0.3754, 0.375, 0.1309], ["As", 0.1246, 0.625, 0.1309], ["As", 0.3754, 0.875, 0.1309], ["As", 0.6246, 0.125, 0.1309], ["As", 0.8754, 0.375, 0.1309], ["As", 0.6246, 0.625, 0.1309], ["As", 0.8754, 0.875, 0.1309], ["Al", 0.0084, 0.9976, 0.0873], ["Ga", 0.2462, 0.2514, 0.0856], ["Al", 0.0013, 0.5023, 0.0851], ["Ga", 0.251, 0.7509, 0.0854], ["Al", 0.5014, 0.0042, 0.0874], ["Ga", 0.749, 0.2479, 0.0874], ["Al", 0.5009, 0.5003, 0.0876], ["Ga", 0.7518, 0.7495, 0.0867], ["As", 0.1309, 0.3825, 0.0394], ["As", 0.378, 0.1283, 0.0419], ["As", 0.133, 0.8827, 0.0389], ["As", 0.3895, 0.6336, 0.0421], ["As", 0.6156, 0.3673, 0.0443], ["As", 0.8944, 0.1345, 0.0459], ["As", 0.6371, 0.8902, 0.0445], ["As", 0.8788, 0.6318, 0.0407], ["Al", 0.9821, 0.2785, 0.9969], ["Ga", 0.2881, 0.9901, 0.9939], ["Al", 0.9917, 0.774, 0.9953], ["Ga", 0.2766, 0.4968, 0.9985], ["Al", 0.4654, 0.2778, 0.9966], ["Ga", 0.7977, 0.9906, 0.0045], ["Al", 0.503, 0.783, 0.0004], ["Ga", 0.7544, 0.4833, 0.0063], ["O", 0.7693, 0.0051, 0.7344], ["Mg", 0.5881, 0.6024, 0.925], ["Mg", 0.1038, 0.6045, 0.9077], ["O", 0.0321, 0.5444, 0.594], ["Mg", 0.0979, 0.4946, 0.5399], ["O", 0.3716, 0.3558, 0.4602], ["O", 0.7192, 0.2499, 0.7199], ["O", 0.1825, 0.9124, 0.6233], ["O", 0.3513, 0.281, 0.5452], ["Mg", 0.5535, 0.2844, 0.6866], ["Mg", 0.2339, 0.2184, 0.8361], ["O", 0.8119, 0.0916, 0.8653], ["Mg", 0.2397, 0.8278, 0.6754], ["Mg", 0.5795, 0.5193, 0.843], ["Mg", 0.1217, 0.9489, 0.5705], ["Mg", 0.6097, 0.4444, 0.5456], ["Mg", 0.6803, 0.9896, 0.8469], ["O", 0.8394, 0.2353, 0.487], ["Mg", 0.998, 0.3242, 0.8068], ["Mg", 0.9116, 0.8297, 0.8322], ["Mg", 0.2931, 0.2931, 0.6522], ["Mg", 0.503, 0.2252, 0.8212], ["Mg", 0.3333, 0.0595, 0.713], ["Mg", 0.8504, 0.8543, 0.7563], ["O", 0.6963, 0.499, 0.9527], ["Mg", 0.9926, 0.1857, 0.5983], ["Mg", 0.7374, 0.2477, 0.8504], ["Mg", 0.291, 0.319, 0.7441], ["O", 0.8215, 0.83, 0.8858], ["Mg", 0.0248, 0.7156, 0.583], ["Mg", 0.3791, 0.9956, 0.8052], ["Mg", 0.3535, 0.906, 0.6131], ["O", 0.5512, 0.7039, 0.8768], ["O", 0.5939, 0.8833, 0.4844], ["O", 0.4477, 0.225, 0.6379], ["Mg", 0.6295, 0.1128, 0.7447], ["Mg", 0.3616, 0.4409, 0.5185], ["O", 0.492, 0.1255, 0.7128], ["Mg", 0.3885, 0.1661, 0.9066], ["Mg", 0.1897, 0.252, 0.5644], ["Mg", 0.5974, 0.3444, 0.9185], ["O", 0.1502, 0.282, 0.7844], ["Mg", 0.4843, 0.8324, 0.913], ["Mg", 0.1281, 0.1405, 0.7502], ["O", 0.9449, 0.7973, 0.6275], ["Mg", 0.2411, 0.9493, 0.8882], ["Mg", 0.8944, 0.3593, 0.5245], ["Mg", 0.2593, 0.7423, 0.9498], ["Mg", 0.6219, 0.107, 0.922], ["Mg", 0.658, 0.9676, 0.5992], ["O", 0.5877, 0.7543, 0.9565], ["O", 0.0172, 0.7104, 0.8663], ["O", 0.4475, 0.3785, 0.72], ["O", 0.3204, 0.0747, 0.8548], ["O", 0.4552, 0.5887, 0.804], ["O", 0.841, 0.2585, 0.8004], ["Mg", 0.5849, 0.8757, 0.7769], ["Mg", 0.5186, 0.7132, 0.589], ["O", 0.7543, 0.0497, 0.9538], ["Mg", 0.8028, 0.3924, 0.6881], ["O", 0.0786, 0.7427, 0.9508], ["Mg", 0.0516, 0.2243, 0.6748], ["Mg", 0.8779, 0.4534, 0.6055], ["O", 0.0347, 0.5853, 0.7007], ["Mg", 0.8766, 0.1092, 0.7693], ["O", 0.2675, 0.4941, 0.7506], ["O", 0.5802, 0.8082, 0.7221], ["Mg", 0.2263, 0.4477, 0.8068], ["O", 0.7782, 0.5052, 0.7352], ["Mg", 0.0916, 0.4742, 0.6501], ["Mg", 0.1223, 0.8797, 0.765], ["Mg", 0.9792, 0.0716, 0.8495], ["Mg", 0.1348, 0.1424, 0.9186], ["O", 0.8781, 0.7521, 0.543], ["O", 0.7122, 0.9987, 0.5451], ["O", 0.8762, 0.8613, 0.4585], ["O", 0.4205, 0.0387, 0.4897], ["Mg", 0.3747, 0.2023, 0.4926], ["Mg", 0.9104, 0.5591, 0.8541], ["Mg", 0.8425, 0.4267, 0.9309], ["Mg", 0.0224, 0.8035, 0.497], ["O", 0.956, 0.7359, 0.7825], ["Mg", 0.628, 0.524, 0.6358], ["O", 0.9506, 0.3682, 0.6592], ["Mg", 0.4639, 0.4356, 0.7766], ["O", 0.9797, 0.4811, 0.9025], ["Mg", 0.7016, 0.8927, 0.6887], ["Mg", 0.9182, 0.6811, 0.6717], ["O", 0.362, 0.3141, 0.805], ["Mg", 0.3735, 0.7091, 0.7664], ["Mg", 0.6772, 0.6481, 0.7152], ["O", 0.2748, 0.4723, 0.6501], ["Mg", 0.798, 0.7334, 0.6021], ["O", 0.5943, 0.953, 0.8986], ["O", 0.3765, 0.7342, 0.6223], ["O", 0.8764, 0.3841, 0.9878], ["O", 0.6057, 0.3655, 0.8068], ["Mg", 0.7135, 0.2575, 0.6038], ["Mg", 0.0283, 0.9317, 0.6554], ["O", 0.1021, 0.6719, 0.4592], ["O", 0.2467, 0.0173, 0.7647], ["Mg", 0.1758, 0.6304, 0.7306], ["O", 0.3191, 0.7965, 0.8939], ["O", 0.2031, 0.5038, 0.8639], ["Mg", 0.4055, 0.714, 0.8458], ["O", 0.2907, 0.822, 0.4736], ["O", 0.8792, 0.8649, 0.9743], ["O", 0.8086, 0.7629, 0.7073], ["Mg", 0.2817, 0.7284, 0.5257], ["O", 0.272, 0.0498, 0.9404], ["Mg", 0.9287, 0.5801, 0.7533], ["O", 0.144, 0.2684, 0.6217], ["O", 0.7323, 0.8521, 0.8084], ["Mg", 0.9811, 0.8386, 0.9116], ["O", 0.8643, 0.2809, 0.5795], ["Mg", 0.8269, 0.1176, 0.6873], ["O", 0.3231, 0.6993, 0.7074], ["O", 0.6351, 0.1284, 0.4635], ["O", 0.5015, 0.4711, 0.8962], ["Mg", 0.7104, 0.1544, 0.5199], ["O", 0.9733, 0.9779, 0.7973], ["Mg", 0.5022, 0.065, 0.6562], ["O", 0.0645, 0.9833, 0.4791], ["O", 0.3856, 0.9362, 0.672], ["O", 0.4776, 0.0124, 0.5884], ["O", 0.7446, 0.5697, 0.8497], ["O", 0.2633, 0.5573, 0.5449], ["O", 0.975, 0.1614, 0.7254], ["O", 0.5157, 0.2111, 0.9519], ["O", 0.7144, 0.6888, 0.4791], ["Mg", 0.5449, 0.7101, 0.4911], ["O", 0.6467, 0.8029, 0.6142], ["O", 0.796, 0.5866, 0.6367], ["O", 0.3783, 0.8531, 0.9768], ["O", 0.0942, 0.1058, 0.5561], ["Mg", 0.7271, 0.8768, 0.9332], ["O", 0.2463, 0.5677, 0.9466], ["O", 0.0569, 0.2259, 0.858], ["O", 0.9611, 0.5139, 0.4943], ["O", 0.6109, 0.262, 0.5551], ["O", 0.0686, 0.9845, 0.8921], ["O", 0.2261, 0.2056, 0.7026], ["Mg", 0.1023, 0.3678, 0.8894], ["O", 0.0081, 0.2127, 0.949], ["O", 0.519, 0.5383, 0.5871], ["Mg", 0.8596, 0.1568, 0.922], ["Mg", 0.3818, 0.5252, 0.6963], ["O", 0.6812, 0.0451, 0.652], ["O", 0.2052, 0.7292, 0.7823], ["O", 0.542, 0.597, 0.6807], ["O", 0.4504, 0.77, 0.5384], ["O", 0.1294, 0.7965, 0.5444], ["Mg", 0.2493, 0.9908, 0.4699], ["Mg", 0.0594, 0.1633, 0.5002], ["O", 0.7752, 0.4829, 0.5501], ["Mg", 0.4665, 0.7589, 0.6785], ["O", 0.51, 0.5185, 0.4937], ["Mg", 0.3338, 0.4442, 0.9103], ["O", 0.2548, 0.2806, 0.8995], ["Mg", 0.4995, 0.9376, 0.5322], ["Mg", 0.7596, 0.8645, 0.5095], ["Mg", 0.0891, 0.6592, 0.816], ["O", 0.4347, 0.8356, 0.8023], ["Mg", 0.4661, 0.1984, 0.5801], ["O", 0.3787, 0.3888, 0.9754], ["Mg", 0.8256, 0.6068, 0.5147], ["O", 0.5615, 0.2051, 0.8756], ["O", 0.9571, 0.089, 0.6463], ["Mg", 0.7045, 0.7348, 0.8539], ["O", 0.7623, 0.2943, 0.9075], ["O", 0.0746, 0.328, 0.5279], ["Mg", 0.7361, 0.3629, 0.7681], ["O", 0.2142, 0.1679, 0.4704], ["O", 0.0067, 0.5011, 0.8042], ["O", 0.6745, 0.3626, 0.6474], ["O", 0.5631, 0.0585, 0.7988], ["Mg", 0.3411, 0.5646, 0.6039], ["O", 0.0978, 0.8681, 0.7059]]}, "structure_after_r2scan": {"lattice_angstrom": [[11.347, 0.0, 0.0], [0.0, 11.347, 0.0], [0.0, 0.0, 32.51]], "sites_fractional": [["Al", 0.9655, 0.9636, 0.435], ["Ga", 0.2524, 0.2616, 0.426], ["Al", 0.0091, 0.542, 0.4455], ["Ga", 0.2305, 0.7371, 0.4299], ["Al", 0.5364, 0.0048, 0.4551], ["Ga", 0.7466, 0.2126, 0.4394], ["Al", 0.4764, 0.4575, 0.445], ["Ga", 0.759, 0.7572, 0.4301], ["As", 0.1098, 0.3898, 0.3966], ["As", 0.3838, 0.1186, 0.3936], ["As", 0.1196, 0.8759, 0.3878], ["As", 0.3825, 0.6157, 0.398], ["As", 0.6292, 0.3667, 0.3999], ["As", 0.8756, 0.1145, 0.3917], ["As", 0.6193, 0.8828, 0.3933], ["As", 0.8767, 0.6196, 0.3917], ["Al", 0.9994, 0.2512, 0.3504], ["Ga", 0.2539, 0.005, 0.3484], ["Al", 0.9967, 0.746, 0.3473], ["Ga", 0.2486, 0.4998, 0.3504], ["Al", 0.5024, 0.2491, 0.3508], ["Ga", 0.7454, 0.9952, 0.3477], ["Al", 0.5007, 0.7499, 0.3508], ["Ga", 0.7453, 0.4947, 0.3509], ["As", 0.1246, 0.125, 0.3054], ["As", 0.3754, 0.375, 0.3054], ["As", 0.1246, 0.625, 0.3054], ["As", 0.3754, 0.875, 0.3054], ["As", 0.6246, 0.125, 0.3054], ["As", 0.8754, 0.375, 0.3054], ["As", 0.6246, 0.625, 0.3054], ["As", 0.8754, 0.875, 0.3054], ["Al", 0.0, 0.0, 0.2618], ["Ga", 0.25, 0.25, 0.2618], ["Al", 0.0, 0.5, 0.2618], ["Ga", 0.25, 0.75, 0.2618], ["Al", 0.5, 0.0, 0.2618], ["Ga", 0.75, 0.25, 0.2618], ["Al", 0.5, 0.5, 0.2618], ["Ga", 0.75, 0.75, 0.2618], ["As", 0.1246, 0.375, 0.2181], ["As", 0.3754, 0.125, 0.2181], ["As", 0.1246, 0.875, 0.2181], ["As", 0.3754, 0.625, 0.2181], ["As", 0.6246, 0.375, 0.2181], ["As", 0.8754, 0.125, 0.2181], ["As", 0.6246, 0.875, 0.2181], ["As", 0.8754, 0.625, 0.2181], ["Al", 0.0, 0.25, 0.1745], ["Ga", 0.25, 0.0, 0.1745], ["Al", 0.0, 0.75, 0.1745], ["Ga", 0.25, 0.5, 0.1745], ["Al", 0.5, 0.25, 0.1745], ["Ga", 0.75, 0.0, 0.1745], ["Al", 0.5, 0.75, 0.1745], ["Ga", 0.75, 0.5, 0.1745], ["As", 0.1246, 0.125, 0.1309], ["As", 0.3754, 0.375, 0.1309], ["As", 0.1246, 0.625, 0.1309], ["As", 0.3754, 0.875, 0.1309], ["As", 0.6246, 0.125, 0.1309], ["As", 0.8754, 0.375, 0.1309], ["As", 0.6246, 0.625, 0.1309], ["As", 0.8754, 0.875, 0.1309], ["Al", 0.0078, 0.9969, 0.0872], ["Ga", 0.2462, 0.2504, 0.086], ["Al", 0.9989, 0.5023, 0.0852], ["Ga", 0.2498, 0.7518, 0.0856], ["Al", 0.5004, 0.0034, 0.0871], ["Ga", 0.748, 0.2475, 0.0878], ["Al", 0.5001, 0.4999, 0.0874], ["Ga", 0.7507, 0.7494, 0.0868], ["As", 0.1252, 0.3774, 0.0407], ["As", 0.3731, 0.1235, 0.042], ["As", 0.1298, 0.8798, 0.0385], ["As", 0.3854, 0.6326, 0.0424], ["As", 0.6116, 0.3628, 0.045], ["As", 0.8875, 0.1296, 0.0469], ["As", 0.6315, 0.8846, 0.0444], ["As", 0.8747, 0.6301, 0.0407], ["Al", 0.9752, 0.2714, 0.9987], ["Ga", 0.2821, 0.9875, 0.9925], ["Al", 0.9845, 0.7728, 0.9954], ["Ga", 0.2662, 0.4963, 0.001], ["Al", 0.4596, 0.2736, 0.9979], ["Ga", 0.7895, 0.9865, 0.0052], ["Al", 0.4985, 0.777, 0.9994], ["Ga", 0.7495, 0.4801, 0.0071], ["O", 0.7487, 0.9924, 0.7302], ["Mg", 0.5971, 0.5978, 0.9208], ["Mg", 0.0901, 0.6073, 0.9078], ["O", 0.0054, 0.5369, 0.5933], ["Mg", 0.0815, 0.4924, 0.5403], ["O", 0.3661, 0.3543, 0.4604], ["O", 0.7042, 0.2409, 0.7215], ["O", 0.1622, 0.9074, 0.6243], ["O", 0.3349, 0.2798, 0.5456], ["Mg", 0.5327, 0.2737, 0.6857], ["Mg", 0.2203, 0.2191, 0.8342], ["O", 0.7993, 0.0825, 0.8667], ["Mg", 0.2179, 0.8235, 0.6765], ["Mg", 0.5578, 0.5093, 0.8445], ["Mg", 0.0943, 0.9421, 0.5724], ["Mg", 0.5961, 0.4332, 0.548], ["Mg", 0.6656, 0.9846, 0.8475], ["O", 0.8414, 0.2228, 0.4866], ["Mg", 0.987, 0.3208, 0.8064], ["Mg", 0.8969, 0.8241, 0.8321], ["Mg", 0.2735, 0.2882, 0.654], ["Mg", 0.4912, 0.2178, 0.8213], ["Mg", 0.3173, 0.0542, 0.7129], ["Mg", 0.8318, 0.8454, 0.7555], ["O", 0.6914, 0.4898, 0.9536], ["Mg", 0.9719, 0.1793, 0.5968], ["Mg", 0.7286, 0.2387, 0.852], ["Mg", 0.2595, 0.3153, 0.7466], ["O", 0.8032, 0.8257, 0.8863], ["Mg", 0.9881, 0.7083, 0.5812], ["Mg", 0.3586, 0.9881, 0.8047], ["Mg", 0.3328, 0.9013, 0.6136], ["O", 0.5276, 0.7012, 0.876], ["O", 0.5802, 0.8764, 0.4822], ["O", 0.4231, 0.2188, 0.6377], ["Mg", 0.6132, 0.103, 0.7434], ["Mg", 0.3494, 0.4394, 0.519], ["O", 0.4776, 0.1146, 0.7113], ["Mg", 0.3783, 0.1648, 0.9057], ["Mg", 0.174, 0.2481, 0.5653], ["Mg", 0.5948, 0.3425, 0.9207], ["O", 0.13, 0.256, 0.7837], ["Mg", 0.4697, 0.8277, 0.9137], ["Mg", 0.1072, 0.1212, 0.7487], ["O", 0.9226, 0.7884, 0.6295], ["Mg", 0.225, 0.9498, 0.8888], ["Mg", 0.8805, 0.351, 0.5249], ["Mg", 0.2484, 0.7391, 0.9506], ["Mg", 0.6122, 0.1045, 0.9223], ["Mg", 0.6402, 0.9678, 0.5999], ["O", 0.5831, 0.7481, 0.9556], ["O", 0.9968, 0.7066, 0.8669], ["O", 0.4218, 0.3663, 0.7181], ["O", 0.3057, 0.0746, 0.8542], ["O", 0.4253, 0.5702, 0.8055], ["O", 0.8314, 0.2445, 0.8016], ["Mg", 0.5655, 0.8693, 0.7773], ["Mg", 0.5033, 0.7116, 0.5911], ["O", 0.7415, 0.0445, 0.9551], ["Mg", 0.7811, 0.3843, 0.6881], ["O", 0.0689, 0.7423, 0.9507], ["Mg", 0.033, 0.2124, 0.6736], ["Mg", 0.8484, 0.4473, 0.6053], ["O", 0.0101, 0.569, 0.7022], ["Mg", 0.8585, 0.1007, 0.7671], ["O", 0.2452, 0.4885, 0.751], ["O", 0.5575, 0.7949, 0.7236], ["Mg", 0.2728, 0.4784, 0.811], ["O", 0.7533, 0.4955, 0.7361], ["Mg", 0.0694, 0.4563, 0.6465], ["Mg", 0.0978, 0.8626, 0.7663], ["Mg", 0.966, 0.073, 0.8479], ["Mg", 0.1219, 0.1481, 0.9169], ["O", 0.8309, 0.7398, 0.5504], ["O", 0.6874, 0.9874, 0.5445], ["O", 0.8733, 0.8564, 0.4592], ["O", 0.4109, 0.0359, 0.4898], ["Mg", 0.3691, 0.2015, 0.4936], ["Mg", 0.8853, 0.5552, 0.8585], ["Mg", 0.8399, 0.4135, 0.9334], ["Mg", 0.0599, 0.8079, 0.4883], ["O", 0.9403, 0.7314, 0.7824], ["Mg", 0.6023, 0.512, 0.6377], ["O", 0.9226, 0.3539, 0.6558], ["Mg", 0.4644, 0.4192, 0.7723], ["O", 0.971, 0.4785, 0.9045], ["Mg", 0.6795, 0.8695, 0.6881], ["Mg", 0.9003, 0.6688, 0.6727], ["O", 0.3516, 0.3133, 0.8051], ["Mg", 0.3513, 0.7068, 0.7656], ["Mg", 0.6554, 0.6347, 0.7148], ["O", 0.2527, 0.4669, 0.65], ["Mg", 0.7698, 0.7301, 0.6075], ["O", 0.579, 0.95, 0.8996], ["O", 0.3574, 0.7288, 0.6215], ["O", 0.8734, 0.3811, 0.991], ["O", 0.5961, 0.3605, 0.8071], ["Mg", 0.6908, 0.231, 0.6083], ["Mg", 0.0069, 0.9216, 0.6563], ["O", 0.1053, 0.6575, 0.4562], ["O", 0.2303, 0.0014, 0.7632], ["Mg", 0.1511, 0.6211, 0.7307], ["O", 0.3008, 0.7963, 0.895], ["O", 0.1802, 0.5206, 0.8589], ["Mg", 0.3807, 0.7124, 0.8468], ["O", 0.2527, 0.823, 0.4783], ["O", 0.8718, 0.863, 0.975], ["O", 0.7882, 0.7465, 0.7087], ["Mg", 0.2695, 0.7257, 0.5308], ["O", 0.2609, 0.0511, 0.9399], ["Mg", 0.9026, 0.5754, 0.7545], ["O", 0.1234, 0.268, 0.6223], ["O", 0.7136, 0.8452, 0.8083], ["Mg", 0.9655, 0.8373, 0.9114], ["O", 0.832, 0.2497, 0.5746], ["Mg", 0.8086, 0.1118, 0.6848], ["O", 0.2991, 0.6936, 0.7074], ["O", 0.6297, 0.1259, 0.4659], ["O", 0.4925, 0.4643, 0.8989], ["Mg", 0.7105, 0.1532, 0.525], ["O", 0.9554, 0.9734, 0.7966], ["Mg", 0.481, 0.0604, 0.6541], ["O", 0.0575, 0.9879, 0.4773], ["O", 0.3666, 0.9287, 0.6721], ["O", 0.4589, 0.0059, 0.5891], ["O", 0.7168, 0.5668, 0.8621], ["O", 0.2488, 0.5537, 0.5459], ["O", 0.9551, 0.1489, 0.7228], ["O", 0.5057, 0.2112, 0.9519], ["O", 0.7054, 0.6832, 0.4778], ["Mg", 0.5369, 0.7038, 0.4913], ["O", 0.6242, 0.8108, 0.6254], ["O", 0.7685, 0.5787, 0.6385], ["O", 0.3735, 0.8491, 0.9761], ["O", 0.0811, 0.1002, 0.556], ["Mg", 0.7127, 0.8736, 0.9341], ["O", 0.2356, 0.5628, 0.9479], ["O", 0.0471, 0.2271, 0.8605], ["O", 0.9499, 0.5139, 0.494], ["O", 0.5915, 0.2535, 0.5565], ["O", 0.0526, 0.9844, 0.8917], ["O", 0.2063, 0.1962, 0.7026], ["Mg", 0.0986, 0.3782, 0.8854], ["O", 0.9961, 0.2022, 0.9517], ["O", 0.5041, 0.5354, 0.588], ["Mg", 0.8524, 0.1441, 0.9229], ["Mg", 0.3553, 0.5172, 0.6972], ["O", 0.6628, 0.0774, 0.6446], ["O", 0.1856, 0.715, 0.7844], ["O", 0.5164, 0.587, 0.682], ["O", 0.4425, 0.767, 0.5388], ["O", 0.1038, 0.7881, 0.5457], ["Mg", 0.2397, 0.9965, 0.4704], ["Mg", 0.0446, 0.1634, 0.5], ["O", 0.7624, 0.4686, 0.5492], ["Mg", 0.4445, 0.7515, 0.6787], ["O", 0.5018, 0.5141, 0.4953], ["Mg", 0.3344, 0.4345, 0.9196], ["O", 0.248, 0.2879, 0.8997], ["Mg", 0.4961, 0.9363, 0.532], ["Mg", 0.749, 0.8548, 0.5101], ["Mg", 0.0713, 0.6357, 0.8185], ["O", 0.4156, 0.8276, 0.8027], ["Mg", 0.4467, 0.1929, 0.5804], ["O", 0.3696, 0.386, 0.9797], ["Mg", 0.8095, 0.5997, 0.5156], ["O", 0.5537, 0.2003, 0.8751], ["O", 0.94, 0.0777, 0.6441], ["Mg", 0.683, 0.7343, 0.8549], ["O", 0.7557, 0.2838, 0.9096], ["O", 0.0571, 0.3251, 0.5302], ["Mg", 0.7289, 0.3504, 0.7692], ["O", 0.2065, 0.1709, 0.4714], ["O", 0.9599, 0.4935, 0.8067], ["O", 0.6542, 0.3535, 0.6475], ["O", 0.547, 0.0514, 0.7982], ["Mg", 0.3239, 0.5589, 0.6049], ["O", 0.0741, 0.8558, 0.7069]]}, "definitions": "The barrier for holes is the channel's valence edge less the insulator's, and that for electrons is the insulator's conduction edge less the channel's. By our own rule, the glass's valence edge passes over one filled level for every 20 anions, which in oxides usually puts it 0.2 to 0.7 eV under the highest, and with nitrogen can put it further. Its conduction edge passes over up to as many empty levels that are spread over fewer than ten atoms.", "run_times": ["r²SCAN and HSE06 on the channel's crystal in our DFT code (8 atoms): 41 s on 16 vCPUs (AMD EPYC).", "melt, quench and vibrations of the glass with PET-MAD, 6 runs (132 atoms): 2,167 to 2,276 s each on 4 vCPUs (AMD EPYC).", "r²SCAN relaxation of the glass in our DFT code, 6 runs (132 atoms): 111 to 925 s each on 16 vCPUs (AMD EPYC, Intel Xeon).", "levels of the glass in our DFT code, once with HSE06 and twice with dielectric-dependent PBE0, 6 runs (132 atoms): 323 to 548 s each on 16 vCPUs (AMD EPYC).", "melt and quench of the insulator on the channel with PET-MAD, 10 runs (266 atoms): 549 to 1,612 s each on 16 vCPUs (AMD EPYC, Intel Xeon).", "r²SCAN relaxation of the stack in our DFT code, 10 runs (266 atoms): 168 to 747 s each on 16 vCPUs (AMD EPYC, Intel Xeon)."]}